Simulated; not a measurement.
{"property": "hyperfine couplings of a paramagnetic defect, as ESR and ENDOR would see them", "host": "wurtzite GaN", "formula": "GaN", "defect": "Fe on a site of Ga next to an interstitial N", "symbol": "Fe_Ga–N_i", "charge": 1, "spin_S": "5/2", "method": "Every coupling is calculated by DFT, and not measured, in the plane-wave PAW program VASP 6.6.1 (a patched build), with the tensors as in Szász, Hornos, Marsman and Gali (Phys. Rev. B 88, 075202). Each is under its method's name: the screened hybrid HSE06; DD-PBE0, an unscreened hybrid with a share of 1/ε∞ = 0.184 of exact exchange (with ε∞ from r²SCAN in our DFT code); the meta-GGA r²SCAN; or the GGA PBEsol. With less exact exchange a trapped carrier tends to spread further. The cell has 156 sites, on r²SCAN's lattice from our DFT code, with the Γ point alone, a cutoff of 405 eV and the PAW files Fe_pv, Ga_d_GW and N. The starting structure and the spin came from an earlier search over sites, shapes and spins, in r²SCAN and HSE06 in our DFT code. HSE06 relaxed it at that spin, aiming at forces under 0.05 eV/Å. Each method was then made self-consistent at that one structure and spin, from HSE06's orbitals. To show the one k-point's error, which is probably smaller in the hybrids, PBEsol was also run on a 2×2×2 Monkhorst–Pack mesh. The contact term includes VASP's perturbative term for the core's polarisation at Fe and N, which VASP finds with a GGA's potential in every method. It leaves out the frozen core's polarisation at Ga. No zero-field splitting is given, since this method can't give one for spins on heavier atoms or on separate anions. The calculation is scalar-relativistic, with no spin–orbit coupling, and so has no g shift and no orbital term. It has no vibrations either. Nuclear spins, moments and abundances are from EasySpin's table, after Stone (IAEA INDC(NDS)-0658 and 0650).", "lab_check": "For transition-metal guests' own nuclei, the method missed its check against 28 measured couplings: HSE06's median error in a coupling's size was 39%, with 8 within 30%. DD-PBE0's was 39%, r²SCAN's 51% and PBEsol's 48%. Even the 16 d³ and d⁵ ions of V to Fe, which have little orbital moment, were all too small in size in HSE06, by 30 to 57%. The 5 d⁷ and d⁸ ions of Co, Ni and Cu, whose orbital term is left out, were all too large, by 15 to 216%. For nuclei other than transition-metal guests' own, the method passed its check against 73 measured couplings of 45 centres: HSE06's median error in a coupling's size was 7%, with 65 within 30%. DD-PBE0's was 7%, r²SCAN's 10% and PBEsol's 19%. HSE06's median error in 16 measured quadrupole couplings' sizes was 8%, and 58 of 71 centres had the point group of their source's model. Signs weren't checked, and many of the measured values were read from abstracts or from others' tables. Another 8 measured centres have no finished calculation.", "known_error": "In tests in HSE06 on a few centres, the largest coupling of the atom with the most spin changed by up to 7% in a cell twice as large (5 centres, in SiC, AlN, Si₃N₄ and HfO₂), by up to 3% with a higher cutoff and finer grids (9 centres), and by under 1% when relaxed further (10). In the first two of those tests, weaker couplings changed by up to 11% and 6%. All of those were at the Γ point. For five more centres in smaller cells of InGaZnO₄, In₂O₃ and ZnO, three of them at a mean-value point, the higher cutoff and finer grids changed none by over 4%. In narrower gaps the spin reaches further, and the errors are larger: for Se⁺ in Si, in PBEsol, 512 sites on a mesh changed the nearest Si's coupling by about 20%, and a weaker one by over a factor of two. Each PAW file was tested on a few small radicals or free ions, against all-electron X2C in PySCF in the same functional, with the coupling's operator by our own code. Each isotope below has VASP's error in a for the worst test with s-like spin, and for the worst with pure p or d spin, whose a comes from polarisation alone, where there was such a test. Those errors are percentages of the all-electron HSE06 value, and a positive one lies on the side away from zero. With p or d spin, much of r²SCAN's and PBEsol's difference from HSE06 in a is this error in the core's treatment, so b and the atoms' spins compare the functionals more fairly. The field gradients weren't tested in that way. Quadrupole couplings of B, Zn, Ga, Ge and In may be somewhat off. Searching 61 defects again, with three times the random moves, found a lower state at 7 of their 183 stable charges (4%).", "definitions": "Couplings are for H = S·A·I, with the state's whole spin S, and include the sign of the isotope's magnetic moment. The isotropic part a is the contact term. The axial part b is half of the dipolar principal value of largest size, so an axial tensor has a + 2b along its axis and a − b across it. At g = 2, 28.0 MHz splits a line by 1 mT. Vzz is the electric field gradient's principal value of largest size, and η is |Vxx − Vyy|/|Vzz|. In the methods other than HSE06, b and Vzz are from the principal values whose axes lie nearest to HSE06's. An atom's spin is the net spin, in electrons, of all the space that is nearer to it than to any other atom, so a vacancy's is shared among its neighbours. The parts by angular momentum are those within its PAW sphere, which misses much of a diffuse orbital and can take in some of a neighbour's. Places are in Å from the defect's middle. They and the axes are in the Cartesian frame of the primitive cell below. A small v is a vacancy.", "notes": ["The search's lowest state has opposed spins, whose couplings one determinant can't give, so the state with those spins parallel is given by our choice.", "Another state, with Sz = 3/2, was relaxed too, and in HSE06 lies 0.17 eV below this one, so this isn't HSE06's ground state. That one has opposed spins, and so is a mixture of spin states, whose own energies usually lie further apart.", "Spin lies in the d shell of Fe. Except in high-spin d⁵ and octahedral d³, the missing orbital term can change its couplings by up to a factor of three, or even their sign."], "structure_in_HSE06": {"in_words": "One Fe lies on a 4-fold site of Ga, with 5 N at 1.90 to 2.03 Å. One N lies 0.74 Å from a 4-fold site of N, with 1 N at 1.25 Å, 1 Fe at 1.90 Å and 1 Ga at 1.91 Å. Those two atoms are 1.90 Å apart. Of the host's other atoms, these have drawn apart: Ga–N from 1.95 to 2.94 Å.", "atoms_as_element_x_y_z_spin": ["N 0.19 0.81 0.05 0.42", "Fe -0.98 -0.64 0.41 3.75", "N 0.79 -0.17 -0.46 0.11", "Ga 0.65 2.59 0.56 -0.01", "N -0.93 -2.47 -0.25 0.09", "N -0.90 -0.58 2.36 0.17", "N -2.54 0.35 -0.25 0.16", "Ga 0.71 0.28 -2.50 0.02", "N -0.96 3.23 -0.23 0.01"]}, "spin_on_all_atoms_by_element": {"HSE06": {"Fe": 3.75, "Ga": 0.13, "N": 1.12}, "DD-PBE0": {"Fe": 3.62, "Ga": 0.14, "N": 1.23}, "r²SCAN": {"Fe": 3.49, "Ga": 0.15, "N": 1.35}, "PBEsol": {"Fe": 3.23, "Ga": 0.21, "N": 1.55}, "PBEsol on the mesh": {"Fe": 3.24, "Ga": 0.22, "N": 1.54}}, "isotopes": {"¹⁴N": {"I": "1", "γ/2π_MHz/T": 3.078, "Q_barn": 0.02044, "natural_abundance_percent": 99.632, "tests_on_radicals": {"with s-like spin": {"all_electron_a_in_HSE06_MHz": 127, "VASP's_error_percent": {"HSE06": 2, "r²SCAN": 13, "PBEsol": 5}}, "with pure p spin": {"all_electron_a_in_HSE06_MHz": 26.2, "VASP's_error_percent": {"HSE06": 6, "r²SCAN": 67, "PBEsol": 22}}, "VASP's_error_in_b_in_HSE06_percent": 3}}, "⁵⁷Fe": {"I": "1/2", "γ/2π_MHz/T": 1.379, "natural_abundance_percent": 2.119, "tests_on_radicals": {"with pure d spin": {"all_electron_a_in_HSE06_MHz": -40.0, "VASP's_error_percent": {"HSE06": -3, "r²SCAN": 23, "PBEsol": 2}}}}, "⁶⁹Ga": {"I": "3/2", "γ/2π_MHz/T": 10.248, "Q_barn": 0.171, "natural_abundance_percent": 60.108, "tests_on_radicals": {"with s-like spin": {"all_electron_a_in_HSE06_MHz": 1783, "VASP's_error_percent": {"HSE06": -1, "r²SCAN": -3, "PBEsol": 0}}, "with pure p spin": {"all_electron_a_in_HSE06_MHz": -310, "VASP's_error_percent": {"HSE06": 22, "r²SCAN": 31, "PBEsol": 5}}, "VASP's_error_in_b_in_HSE06_percent": -2}}}, "about_the_shells": "No symmetry was imposed on the runs. The approximate point group has those of the crystal's operations that keep the nearby atoms within 0.07 Å (0.2 Å in a flexible network, if its bonds match), and the main spins and their couplings within 15%, in HSE06 or on a mesh if one was run. Spins and tensors are averaged over it, since the supercell and its k-point often have less symmetry than the defect. Where they split like nuclei by more than that, the group found is too low. A shell is the nuclei of one element that lie about as far from the defect's middle and whose principal values match within about 5% of the largest, by symmetry or by chance. Its values are their mean, and its place, neighbours and axis are those of one of them. Only the defect's own atoms, those with the most spin and the most strongly coupled are given, and none that lies nearly as close to the defect's image in the next cell. The values are for one frozen structure, whose spin can be gathered on fewer atoms than ESR finds. A real centre that hops or tunnels between like distortions shows their average, and one on another of the host's sites may differ.", "approximate_point_group": "C1", "shells": [{"nucleus": "¹⁴N", "count": 1, "role": "the defect's own", "place_Å": "0.19 0.81 0.05", "from_the_nearest_atom_with_the_most_spin_Å": 1.9, "neighbours": "1 N at 1.25 Å, 1 Fe at 1.90 Å and 1 Ga at 1.91 Å", "spin_on_each_atom": {"HSE06": 0.424, "DD-PBE0": 0.444, "r²SCAN": 0.471, "PBEsol": 0.478, "PBEsol on the mesh": 0.478}, "spin_in_its_sphere_in_HSE06": {"s": 0.016, "p": 0.283}, "isotropic_a_MHz": {"HSE06": 7.01, "DD-PBE0": 6.31, "r²SCAN": 8.93, "PBEsol": 4.56, "PBEsol on the mesh": 4.61}, "core's_part_of_a_in_HSE06_MHz": -4.6, "axial_b_MHz": {"HSE06": 7.02, "DD-PBE0": 6.72, "r²SCAN": 6.68, "PBEsol": 5.7, "PBEsol on the mesh": 5.71}, "principal_values_in_HSE06_MHz": [21.0, -1.98, 1.97], "axis_of_b_in_HSE06": "0.49 -0.19 0.85", "quadrupole_coupling_eQVzz/h_MHz": {"HSE06": 1.32, "DD-PBE0": 1.28, "r²SCAN": 1.03, "PBEsol": 1.01, "PBEsol on the mesh": 1.01}, "η_in_HSE06": 0.95}, {"nucleus": "⁵⁷Fe", "count": 1, "role": "the defect's own and the one with the most spin in HSE06", "place_Å": "-0.98 -0.64 0.41", "neighbours": "5 N at 1.90 to 2.03 Å", "spin_on_each_atom": {"HSE06": 3.751, "DD-PBE0": 3.623, "r²SCAN": 3.493, "PBEsol": 3.233, "PBEsol on the mesh": 3.236}, "spin_in_its_sphere_in_HSE06": {"s": 0.02, "p": 0.074, "d": 3.581}, "isotropic_a_MHz": {"HSE06": -11.6, "DD-PBE0": -10.8, "r²SCAN": -7.83, "PBEsol": -7.85, "PBEsol on the mesh": -7.83}, "core's_part_of_a_in_HSE06_MHz": -24.6, "axial_b_MHz": {"HSE06": 2.08, "DD-PBE0": 2.33, "r²SCAN": 2.39, "PBEsol": 2.69, "PBEsol on the mesh": 2.7}, "principal_values_in_HSE06_MHz": [-15.2, -12.2, -7.47], "axis_of_b_in_HSE06": "0.40 -0.19 0.90"}, {"nucleus": "¹⁴N", "count": 1, "role": "the defect's own", "place_Å": "0.79 -0.17 -0.46", "from_the_nearest_atom_with_the_most_spin_Å": 2.03, "neighbours": "1 N at 1.25 Å, 2 Ga at 2.01 to 2.09 Å and 1 Fe at 2.03 Å", "spin_on_each_atom": {"HSE06": 0.112, "DD-PBE0": 0.154, "r²SCAN": 0.182, "PBEsol": 0.239, "PBEsol on the mesh": 0.239}, "spin_in_its_sphere_in_HSE06": {"s": 0.004, "p": 0.061}, "isotropic_a_MHz": {"HSE06": 2.33, "DD-PBE0": 2.45, "r²SCAN": 3.91, "PBEsol": 2.58, "PBEsol on the mesh": 2.57}, "core's_part_of_a_in_HSE06_MHz": -1.07, "axial_b_MHz": {"HSE06": 3.84, "DD-PBE0": 3.58, "r²SCAN": 3.37, "PBEsol": 2.85, "PBEsol on the mesh": 2.85}, "principal_values_in_HSE06_MHz": [10.0, -3.96, 0.94], "axis_of_b_in_HSE06": "0.49 -0.15 0.86", "quadrupole_coupling_eQVzz/h_MHz": {"HSE06": -1.11, "DD-PBE0": -1.02, "r²SCAN": -0.94, "PBEsol": -0.72, "PBEsol on the mesh": -0.72}, "η_in_HSE06": 0.8}, {"nucleus": "⁶⁹Ga", "count": 1, "place_Å": "2.49 -0.75 0.45", "from_the_nearest_atom_with_the_most_spin_Å": 3.47, "neighbours": "4 N at 1.90 to 2.01 Å", "spin_on_each_atom": {"HSE06": 0.035, "DD-PBE0": 0.036, "r²SCAN": 0.038, "PBEsol": 0.042, "PBEsol on the mesh": 0.042}, "spin_in_its_sphere_in_HSE06": {"s": 0.006, "p": 0.031, "d": 0.007}, "isotropic_a_MHz": {"HSE06": 20.4, "DD-PBE0": 21.7, "r²SCAN": 26.6, "PBEsol": 30.2, "PBEsol on the mesh": 31.0}, "axial_b_MHz": {"HSE06": 4.56, "DD-PBE0": 4.69, "r²SCAN": 4.76, "PBEsol": 4.98, "PBEsol on the mesh": 5.0}, "principal_values_in_HSE06_MHz": [29.6, 16.0, 15.8], "axis_of_b_in_HSE06": "0.89 -0.36 0.28", "quadrupole_coupling_eQVzz/h_MHz": {"HSE06": 51.1, "DD-PBE0": 50.3, "r²SCAN": 48.1, "PBEsol": 46.5, "PBEsol on the mesh": 46.5}, "η_in_HSE06": 0.21}, {"nucleus": "⁶⁹Ga", "count": 1, "place_Å": "0.71 0.28 -2.50", "from_the_nearest_atom_with_the_most_spin_Å": 3.48, "neighbours": "4 N at 1.89 to 2.09 Å", "spin_on_each_atom": {"HSE06": 0.023, "DD-PBE0": 0.025, "r²SCAN": 0.026, "PBEsol": 0.03, "PBEsol on the mesh": 0.03}, "spin_in_its_sphere_in_HSE06": {"s": 0.003, "p": 0.017, "d": 0.008}, "isotropic_a_MHz": {"HSE06": 10.5, "DD-PBE0": 11.3, "r²SCAN": 14.6, "PBEsol": 17.2, "PBEsol on the mesh": 16.8}, "axial_b_MHz": {"HSE06": 2.89, "DD-PBE0": 3.02, "r²SCAN": 3.1, "PBEsol": 3.34, "PBEsol on the mesh": 3.35}, "principal_values_in_HSE06_MHz": [16.3, 7.95, 7.34], "axis_of_b_in_HSE06": "-0.03 -0.21 0.98", "quadrupole_coupling_eQVzz/h_MHz": {"HSE06": 67.1, "DD-PBE0": 66.3, "r²SCAN": 64.3, "PBEsol": 62.7, "PBEsol on the mesh": 62.7}, "η_in_HSE06": 0.16}, {"nucleus": "⁶⁹Ga", "count": 1, "place_Å": "0.65 2.59 0.56", "from_the_nearest_atom_with_the_most_spin_Å": 3.63, "neighbours": "4 N at 1.89 to 1.91 Å", "spin_on_each_atom": {"HSE06": -0.013, "DD-PBE0": -0.01, "r²SCAN": -0.009, "PBEsol": -0.001, "PBEsol on the mesh": -0.001}, "spin_in_its_sphere_in_HSE06": {"s": -0.004, "p": -0.02, "d": 0.001}, "isotropic_a_MHz": {"HSE06": -10.7, "DD-PBE0": -9.44, "r²SCAN": -10.1, "PBEsol": -6.74, "PBEsol on the mesh": -5.86}, "axial_b_MHz": {"HSE06": -1.71, "DD-PBE0": -1.32, "r²SCAN": -1.12, "PBEsol": -0.46, "PBEsol on the mesh": -0.47}, "principal_values_in_HSE06_MHz": [-14.1, -9.11, -8.8], "axis_of_b_in_HSE06": "0.02 0.91 0.42", "quadrupole_coupling_eQVzz/h_MHz": {"HSE06": 47.2, "DD-PBE0": 46.1, "r²SCAN": 43.7, "PBEsol": 41.2, "PBEsol on the mesh": 41.0}, "η_in_HSE06": 0.08}, {"nucleus": "⁶⁹Ga", "count": 1, "place_Å": "0.68 -3.35 0.40", "from_the_nearest_atom_with_the_most_spin_Å": 3.17, "neighbours": "4 N at 1.93 to 1.96 Å", "spin_on_each_atom": {"HSE06": 0.008, "DD-PBE0": 0.008, "r²SCAN": 0.008, "PBEsol": 0.011, "PBEsol on the mesh": 0.011}, "spin_in_its_sphere_in_HSE06": {"s": 0.002, "p": 0.004, "d": 0.003}, "isotropic_a_MHz": {"HSE06": 6.21, "DD-PBE0": 6.71, "r²SCAN": 7.01, "PBEsol": 8.52, "PBEsol on the mesh": 8.83}, "axial_b_MHz": {"HSE06": 0.96, "DD-PBE0": 0.99, "r²SCAN": 1.0, "PBEsol": 1.13, "PBEsol on the mesh": 1.12}, "principal_values_in_HSE06_MHz": [8.13, 5.54, 4.96], "axis_of_b_in_HSE06": "0.76 -0.62 0.19", "quadrupole_coupling_eQVzz/h_MHz": {"HSE06": 4.8, "DD-PBE0": 4.67, "r²SCAN": 4.5, "PBEsol": 4.25, "PBEsol on the mesh": 4.18}, "η_in_HSE06": 0.71}, {"nucleus": "⁶⁹Ga", "count": 1, "place_Å": "-0.91 -2.43 -2.20", "from_the_nearest_atom_with_the_most_spin_Å": 3.16, "neighbours": "4 N at 1.94 to 1.95 Å", "spin_on_each_atom": {"HSE06": 0.007, "DD-PBE0": 0.008, "r²SCAN": 0.008, "PBEsol": 0.01, "PBEsol on the mesh": 0.01}, "spin_in_its_sphere_in_HSE06": {"s": 0.002, "p": 0.004, "d": 0.002}, "isotropic_a_MHz": {"HSE06": 6.2, "DD-PBE0": 6.59, "r²SCAN": 6.99, "PBEsol": 7.98, "PBEsol on the mesh": 8.38}, "axial_b_MHz": {"HSE06": 0.94, "DD-PBE0": 0.96, "r²SCAN": 0.95, "PBEsol": 1.04, "PBEsol on the mesh": 1.05}, "principal_values_in_HSE06_MHz": [8.08, 5.52, 5.01], "axis_of_b_in_HSE06": "-0.02 0.22 0.97", "quadrupole_coupling_eQVzz/h_MHz": {"HSE06": -5.05, "DD-PBE0": -5.06, "r²SCAN": -5.04, "PBEsol": -4.98, "PBEsol on the mesh": -4.96}, "η_in_HSE06": 0.37}], "agreement_between_methods": {"about": "Each is against HSE06. The overlap is 1 − Σ|s − s′|/Σ(|s| + |s′|) over all atoms, and is 1 where their spins are the same. The counts and the mean are over the shells above that have a principal value of 5 MHz or more in HSE06, and the mean is of the changes' sizes, in the principal value whose axis lies nearest to that of HSE06's largest.", "DD-PBE0": {"overlap_of_the_atoms'_spins": 0.97, "shells_with_the_same_sign_of_a": "8 of 8", "same_strongest_shell": true, "mean_change_in_the_largest_principal_value_percent": 6}, "r²SCAN": {"overlap_of_the_atoms'_spins": 0.95, "shells_with_the_same_sign_of_a": "8 of 8", "same_strongest_shell": true, "mean_change_in_the_largest_principal_value_percent": 15}, "PBEsol": {"overlap_of_the_atoms'_spins": 0.9, "shells_with_the_same_sign_of_a": "8 of 8", "same_strongest_shell": true, "mean_change_in_the_largest_principal_value_percent": 31}}, "host_crystal": {"space_group": "P6_3mc", "primitive_cell_Å": ["3.1839 0.0000 0.0000", "-1.5920 2.7574 0.0000", "0.0000 0.0000 5.1846"], "supercell_matrix": [[3, -1, 1], [-2, -3, 2], [1, -2, -2]], "nearest_image_Å": 12.6}, "run_times": ["a rough start in PBEsol or PBEsol+U, an HSE06 relaxation, and the couplings in HSE06 and then in the three other methods, and in PBEsol on a mesh, in VASP (157 atoms): 22,711 s on 32 vCPUs (Intel Xeon).", "a rough start in PBEsol or PBEsol+U and an HSE06 relaxation of the other state, in VASP (157 atoms): 13,662 s on 32 vCPUs (AMD EPYC)."]}